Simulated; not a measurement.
{"formula": "NaRa4Bi3O12", "space_group": "Im-3m", "property": "spin–orbit splittings at the band edges", "method": {"name": "r²SCAN with spin–orbit coupling", "program": "dft", "known_error": "In our tests on 11 semiconductors with no atom heavier than tellurium, r²SCAN's split-off energies were typically 5% under the measured ones (in Carrier and Wei, arXiv:cond-mat/0403409), while its gaps are usually too narrow, and its spin splittings have had only one test against measurement (Sakano et al., arXiv:1205.3005)."}, "notes": ["The bands, and so the gap, were made self-consistent with spin–orbit coupling, with no atom moved.", "The crystal has an inversion, which with time reversal keeps every level twofold, so no band's spins are split.", "The remaining notes are on the crystal's structure and ground state.", "Nearly all the compounds of Ra from which the hull is built are copies of like elements' compounds, so a missing competing phase is likelier than usual."], "values": {"r²SCAN_gap_without_the_coupling_eV": 0.98, "r²SCAN_gap_with_the_coupling_eV": 1.01, "valence_top_at": "H", "conduction_bottom_at": "Γ", "valence_spin_splitting_meV": 0, "valence_spin_splitting_coefficient_α_eV_Å": 0, "conduction_spin_splitting_meV": 0, "conduction_spin_splitting_coefficient_α_eV_Å": 0}, "structure": {"cell": {"a": 8.665}, "sites": [["Na", "2a", 0, 0, 0], ["Ra", "8c", 0.25, 0.25, 0.25], ["Bi", "6b", 0, 0.5, 0.5], ["O", "12d", 0.25, 0, 0.5], ["O", "12e", 0.2684, 0, 0]], "relaxed_in": "r²SCAN", "starting_structure": "a guess, made by putting other elements into another crystal's structure, with its cell estimated from like compounds, by learned potentials and a fit to DFT's volumes"}, "ground_state": {"method": "r²SCAN", "program": "dft", "energy_above_hull_meV_per_atom": 0, "magnetic_order": "none"}, "notes_on_the_results": {"notes": ["Without the coupling, the valence edge at H is a threefold level. With it, the second pair of levels there lies under 1 meV lower than the first, and the third 20 meV lower. The closest fit to one threefold level has a split-off energy of 20 meV. That doesn't count as a value, since without the coupling another level lies 513 meV lower, and the coupling here may be strong enough to mingle the two.", "Without the coupling, the conduction edge isn't a threefold level that lies clear of the other bands, so it gets no split-off energy.", "The remaining notes are on the crystal's structure and ground state.", "At its size, the gap in r²SCAN is typically 20 to 40% too narrow, by our tests, and can be under half the real one."]}, "run_times": {"this_property": ["r²SCAN+SOC single point with band energies (20 atoms, 4×4×4 k-mesh, with a search for the band edges over many further k-points): 3.3 min on 16 vCPUs (Intel Xeon)."]}}